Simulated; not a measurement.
{"formula": "FePd9Te2", "space_group": "P4/mmm", "property": "magnetic ground state among collinear orders", "method": {"name": "r²SCAN", "program": "dft", "known_error": "On metals of V to Ni other than oxides and halides in our tests, it told rightly whether a magnet has a net moment or is an antiferromagnet in 82 of 96, made strong magnets' net moments 14% too large on average, and gave moments to 13 of 22 that have no magnetic order. Its competing phases and elements may have used any of our builds. Put on one zero, their energies agreed within 0.13 meV per atom in nine of ten, but about one magnetic run in fifty ended in another state."}, "notes": ["The moments are spins alone, and a site's is that within a sphere whose radius is about 0.4 of its atom's shortest bond.", "A label such as Pd1 counts that element's sites, in the structure's order.", "The values with spin–orbit coupling rest on a further run, with no atom moved and the spins started along c. All the others leave it out.", "Plain r²SCAN's moments in the antiferromagnetic metals that we tested were about right where the measured ones are large, but 1 to 2 μB too high where those are about 2 μB or less. Plain r²SCAN also gives moments, small or large, to many metals that have no magnetic order."], "caution": "Some of these results are doubtful; see the notes after them.", "values": {"magnetic_order": "antiferromagnetic", "kind_of_order_is_decided_in_this_method": false, "net_moment_μB_per_formula_unit": 0.0, "site_moments_μB": {"Fe": [3.59, -3.59], "Pd1": [0.21, -0.21], "Pd4": [0.15, -0.15]}, "with_spin_orbit": {"sizes_of_spin_moments_μB": {"Fe": 3.58, "Pd": {"from": 0.0, "to": 0.21}}}, "without_it_on_the_same_k_points": {"sizes_of_spin_moments_μB": {"Fe": 3.58, "Pd": {"from": 0.0, "to": 0.21}}}, "list_of_orders": [{"order": "the ground state's order (spins opposed in none of the Fe–Fe pairs at 4.00 Å and all at 11.98 Å)", "energy_meV_per_magnetic_atom": -2.3}, {"order": "parallel spins", "energy_meV_per_magnetic_atom": 0}, {"order": "spins opposed in 1/4 of the Fe–Fe pairs at 4.00 Å and none at 11.98 Å", "energy_meV_per_magnetic_atom": 35}, {"order": "spins opposed in all of the Fe–Fe pairs at 4.00 Å and none at 11.98 Å", "energy_meV_per_magnetic_atom": 51}]}, "structure": {"cell": {"a": 3.999, "c": 11.977}, "sites": [["Fe", "1a", 0, 0, 0], ["Pd", "1c", 0.5, 0.5, 0], ["Pd", "2e", 0, 0.5, 0.5], ["Pd", "2h", 0.5, 0.5, 0.3292], ["Pd", "4i", 0, 0.5, 0.1533], ["Te", "2g", 0, 0, 0.3238]], "relaxed_in": "r²SCAN", "starting_structure": "a calculated one from the Alexandria database"}, "ground_state": {"method": "r²SCAN", "program": "dft", "energy_above_hull_meV_per_atom": 83}, "notes_on_the_results": {"notes": ["By their coarse meshes of k-points, the list's energies can be several meV off.", "The magnetic order is undecided, since the lowest states are too close to rank with confidence. One of them has a net moment of 4.1 μB per formula unit, and the values are for another. Spins are parallel out to 11.31 Å, and opposed in all of the Fe–Fe pairs at 11.98 Å and in none at 12.00 Å. The spins form alternating (001) layers, 12.0 Å apart.", "This is the lowest state found from eight collinear starts. The list's distances and energies, per Fe, are from rougher runs with fewer k-points, on the structure relaxed from parallel spins. With the full k-points, and relaxed only where that promised a gain, this state lies 3.0 meV per Fe below parallel spins. Relaxing this order promised next to no gain, so its structure is the one to which the parallel start relaxed. The list leaves out further states, from +51 up."]}}